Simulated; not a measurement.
{"formula": "VRh8Pt2", "space_group": "P-1", "property": "electric field gradients and quadrupole couplings", "method": {"name": "r²SCAN", "program": "dft", "known_error": "These runs use's own PAW data, which differ from the ground state's."}, "notes": ["The gradients are for atoms at rest. Vzz is the tensor's principal value of largest size. A coupling is the size of eQVzz/h, for the isotope's tabulated quadrupole moment Q (Stone, IAEA, INDC(NDS)-0833, 2021). A site's number counts its element's sites in the structure's order.", "Spin–orbit coupling is left out, which can move the gradients at and beside Pt. In our tests it moved some heavy elements' by next to nothing, and Bi's in Bi₂Se₃ by over half.", "We haven't compared a gradient at Pt with measurement, so the known error doesn't cover it."], "caution": "Some of these results are doubtful; see the notes after them.", "values": {"sites": {"V": {"Vzz_1e21_V_per_m2": -0.42, "asymmetry": 0.63, "isotope": "51V", "quadrupole_coupling_size_MHz": 0.532, "highest_NQR_line_MHz": 0.109}, "Rh1": {"Vzz_1e21_V_per_m2": 1.48, "asymmetry": 0.75}, "Rh2": {"Vzz_1e21_V_per_m2": 1.41, "asymmetry": 0.59}, "Rh3": {"Vzz_1e21_V_per_m2": 0.75, "asymmetry": 0.58}, "Rh4": {"Vzz_1e21_V_per_m2": 0.99, "asymmetry": 0.59}, "Pt": {"Vzz_1e21_V_per_m2": 2.64, "asymmetry": 0.78, "Vzz_axis": "at 15° to its shortest bond (to V)"}}}, "structure": {"cell": {"a": 4.674, "b": 4.675, "c": 7.144, "alpha": 96.23, "beta": 90.05, "gamma": 99.5}, "sites": [["V", "1a", 0, 0, 0], ["Rh", "2i", 0.0903, 0.5461, 0.1795], ["Rh", "2i", 0.182, 0.0919, 0.3604], ["Rh", "2i", 0.2701, 0.6332, 0.547], ["Rh", "2i", 0.4537, 0.7296, 0.9111], ["Pt", "2i", 0.3584, 0.1794, 0.7331]], "relaxed_in": "r²SCAN", "starting_structure": "a calculated one from the Alexandria database"}, "ground_state": {"method": "r²SCAN", "program": "dft", "energy_above_hull_meV_per_atom": 45, "magnetic_order": "none"}, "notes_on_the_results": {"notes": ["At Pt, a coarser mesh of k-points changes the gradient by 6%.", "By Löwdin's projections in the DFT code, Pt's d orbitals hold 8.83 electrons, and dxy + dx²−y² − (dxz + dyz)/2 − dz² is −0.01, with z along the axis of Vzz. These counts move charge from anions to cations, so they compare only between sites with like neighbours, and to about 0.03 electron. A positive imbalance makes Vzz more positive, but uneven p orbitals, which aren't counted, often outweigh it.", "The gradient at Pt is what is left of large parts that cancel.", "At V, Rh1, Rh2, Rh3 and Rh4, a coarser mesh of k-points may change the gradient by up to a quarter, or by 0.04 × 10²¹ V/m² where it is small."]}, "run_times": {"this_property": ["r²SCAN single point with electric field gradients (11 atoms, 1,320 k-points): 3.2 min on 16 vCPUs (Intel Xeon).", "r²SCAN single point with electric field gradients on a coarser k-mesh as a check (11 atoms, 560 k-points): 1.9 min on 4 vCPUs (Intel Xeon).", "r²SCAN single point (11 atoms, 560 k-points): 25 s on 16 vCPUs (AMD EPYC).", "Together these used 65 vCPU-minutes."]}}